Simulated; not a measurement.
{"formula": "Fe2PdBr6Cl2", "space_group": "P-3", "property": "magnetic ground state among collinear orders", "method": {"name": "r²SCAN+U+rVV10 (U = 2.5 eV on Fe)", "program": "dft", "known_error": "On oxides and halides with a U in our tests, it told rightly whether a magnet has a net moment or is an antiferromagnet in 158 of 184, missed measured ordered moments by 0.3 μB on average, and gave an order to 10 of 11 that really have none. Its competing phases and elements may have used any of our builds. Put on one zero, their energies agreed within 0.13 meV per atom in nine of ten, but about one magnetic run in fifty ended in another state."}, "notes": ["The moments are spins alone, and a site's is that within a sphere whose radius is about 0.4 of its atom's shortest bond."], "caution": "Some of these results are doubtful; see the notes after them.", "structure": {"cell": {"a": 6.521, "c": 8.987}, "sites": [["Fe", "2d", "1/3", "2/3", 0.2582], ["Pd", "1a", 0, 0, 0], ["Br", "6g", -0.01, 0.3191, 0.1722], ["Cl", "2d", "1/3", "2/3", 0.4965]], "relaxed_in": "r²SCAN+U+rVV10 (U = 2.5 eV on Fe)", "starting_structure": "a calculated one from the Alexandria database"}, "values": {"magnetic_order": "ferrimagnetic", "kind_of_order_is_decided_in_this_method": true, "net_moment_μB_per_formula_unit": 8.0, "magnetisation_T": 0.28, "site_moments_μB": {"Fe": 3.74, "Pd": -0.96, "Br": 0.04, "Cl": 0.18}, "list_of_orders": [{"order": "the ground state's order (spins opposed in all of the Fe–Pd pairs at 4.44 Å and none of the Fe–Fe pairs at 5.83 Å)", "energy_meV_per_magnetic_atom": -162}, {"order": "spins opposed in all of the Fe–Pd pairs at 4.44 Å and all of the Fe–Fe pairs at 5.83 Å", "energy_meV_per_magnetic_atom": -159}, {"order": "spins opposed in 2/3 of the Fe–Pd pairs at 4.44 Å and 2/3 of the Fe–Fe pairs at 5.83 Å", "energy_meV_per_magnetic_atom": -110}, {"order": "parallel spins (1.2 μB on Pd)", "energy_meV_per_magnetic_atom": 0}]}, "ground_state": {"method": "r²SCAN+U+rVV10", "program": "dft", "energy_above_hull_meV_per_atom": 98}, "notes_on_the_results": {"notes": ["By their coarse meshes of k-points, the list's energies can be several meV off.", "Spins are opposed in all of the Fe–Pd pairs at 4.42 Å and in none of the Fe–Fe pairs at 5.75 Å.", "This is the lowest state found from 13 collinear starts. The list's distances and energies, per Fe or Pd atom, are from rougher runs with fewer k-points, on the structure relaxed from parallel spins. With the two compared states relaxed and with the full k-points, this state lies 175 meV per Fe or Pd atom below parallel spins. The list leaves out further states, from −108 up.", "The crystal has moments on Pd, which has no U, and in our tests on such compounds the gap in r²SCAN+U+rVV10 was typically a third of HSE06's."]}}